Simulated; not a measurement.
{"formula": "Ni2CuSb", "space_group": "Fm-3m", "property": "phonon-limited electrical resistivity", "method": {"name": "An attempt at harmonic phonons and their coupling to the electrons by linear response in r²SCAN, without spin–orbit coupling", "program": "dft", "known_error": "In our tests, several metals that have been made had an imaginary phonon in PBEsol, and of the 48 that didn't, three had one in r²SCAN."}, "structure": {"cell": {"a": 5.924}, "sites": [["Ni", "8c", 0.25, 0.25, 0.25], ["Cu", "4a", 0, 0, 0], ["Sb", "4b", 0.5, 0.5, 0.5]], "relaxed_in": "r²SCAN", "starting_structure": "a calculated one from the Materials Project"}, "values": {"resistivity_300K_microohm_cm": null}, "ground_state": {"method": "r²SCAN", "program": "dft", "energy_above_hull_meV_per_atom": 67, "magnetic_order": "none"}, "notes_on_the_results": {"notes": ["No value is given. In r²SCAN it has an imaginary harmonic phonon, of 3.8i meV at q = (0.67, 0.67, 0) in the reciprocal axes of the cell that is given. The crystal may distort, or be held by its atoms' own motion, or the functional may be wrong. A mode this small can also come from too few k-points. In that phonon, Ni has 63% of the atoms' mean square displacement, Sb 19% and Cu 18%. Of the mean square motion between Ni and its nearest neighbours (Cu and Sb), 1% is along the bonds and the rest across them."]}, "run_times": {"this_property": ["r²SCAN single point (4 atoms, 6×6×6 k-mesh): 5 s on 4 vCPUs (Intel Xeon).", "r²SCAN relaxation, 2 runs (4 atoms): 15 s (9×9×9 k-mesh, 4 steps) and 18 s (16×16×16 k-mesh, 5 steps) on 4 vCPUs (Intel Xeon).", "r²SCAN DFPT electron–phonon coupling with its ground state, Boltzmann resistivity and Eliashberg equations, stopped early after an imaginary phonon (4 atoms, 9×9×9 k-mesh, 3×3×3 q-mesh): 25 s on 16 vCPUs (AMD EPYC).", "Together these used 9.2 vCPU-minutes."]}}